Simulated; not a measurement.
{"formula": "Tl4CeSe4", "space_group": "C2/m", "property": "relaxed structure and formation energy", "method": {"name": "r²SCAN+rVV10", "program": "our DFT code", "known_error": "On compounds with a large volume per atom in our tests, it missed measured formation enthalpies by 0.06 eV per atom and volumes by 1.7% on average. Its competing phases and elements may have used any of our builds. Put on one zero, their energies agreed within 0.13 meV per atom in nine of ten, but about one magnetic run in fifty ended in another state."}, "notes": ["A learned potential took the relaxation's first steps, and DFT finished it. No distortion of lower symmetry was looked for, except any that an order of spins or orbitals brings, so the crystal may be unstable against one.", "The values with spin–orbit coupling rest on a further run, with no atom moved. All the others leave it out. In our tests on six compounds, our DFT code and VASP differed by 0.01 eV per atom on average in the coupling's effect on the formation energy.", "The hull is built from a list of measured and predicted phases of these elements, in the same method. Most of those were relaxed by a learned potential and then loosely by DFT, which in a few left the potential's cell as it was.", "Without spin–orbit coupling, which lowers free atoms of Tl, Pb, Bi and Po, the cohesive energy is too high.", "A label such as Tl1 counts that element's sites, in the structure's order.", "The formation energy is relative to hcp Tl, fcc Ce and trigonal Se.", "Our list of phases has no other structure of this formula, so none was compared.", "r²SCAN leaves the 4f electron of trivalent Ce at the Fermi level, which can make an insulator a metal. A partly filled 4f shell has several states in r²SCAN, and a calculation can end in one that is up to 0.1 eV per atom above the lowest.", "Without spin–orbit coupling, a narrow gap in r²SCAN+rVV10 of a compound of Sb, Te, Hg or Tl can be too wide as well as too narrow.", "With spin–orbit coupling a gap in r²SCAN+rVV10 is usually too narrow, so it needn't be nearer the real one than the gap without."], "caution": "Some of these results are doubtful; see the notes after them.", "structure": {"cell": {"a": 14, "b": 4.288, "c": 10.577, "beta": 120.67}, "sites": [["Tl", "4i", 0.1868, 0, 0.7584], ["Tl", "4i", 0.4196, 0, 0.5984], ["Ce", "2a", 0, 0, 0], ["Se", "4i", 0.1731, 0, 0.2971], ["Se", "4i", 0.3913, 0, 0.0599]], "relaxed_in": "r²SCAN+rVV10", "before_relaxation": {"source": "a calculated one from the Alexandria database", "space_group": "C2/m", "cell": {"a": 14.728, "b": 4.359, "c": 10.755, "beta": 120.13}, "sites": [["Tl", "4i", 0.2008, 0, 0.7778], ["Tl", "4i", 0.4127, 0, 0.6002], ["Ce", "2a", 0, 0, 0], ["Se", "4i", 0.1709, 0, 0.2881], ["Se", "4i", 0.4021, 0, 0.0695]]}}, "values": {"formation_energy_eV_per_atom": -0.947, "energy_above_hull_meV_per_atom": 0, "cohesive_energy_eV_per_atom": 3.68, "band_gap_eV": 0.61, "gap_is_direct": true, "least_direct_gap_eV": 0.61, "density_g_per_cm3": 7.74, "volume_Å3_per_atom": 30.34, "magnetic_order": "none", "formation_energy_with_spin_orbit_eV_per_atom": -0.898, "band_gap_with_spin_orbit_eV": 0.49, "least_direct_gap_with_spin_orbit_eV": 0.54, "dimensions_of_bonding": 3, "is_polar": false, "nearest_neighbours_Å": {"Ce–Se": 2.82, "Tl–Se": 2.99}, "neighbours": {"Tl1": "5 Se (1 at 3.01, 2 at 3.16 and 2 at 3.41 Å)", "Tl2": "4 Se (2 at 2.99, 1 at 3.21 and 1 at 3.29 Å) and 5 Tl (1 at 3.77, 2 at 3.87 and 2 at 3.92 Å)", "Ce": "6 Se (2 at 2.82 and 4 at 2.88 Å) [CeSe₆ octahedron, angles 84 to 96°]", "Se1": "1 Ce at 2.82 Å and 5 Tl (2 at 2.99, 2 at 3.16 and 1 at 3.29 Å)", "Se2": "2 Ce at 2.88 Å and 4 Tl (1 at 3.01, 1 at 3.21 and 2 at 3.41 Å)"}, "lowest_mixture_of_other_formulas": [{"formula": "Tl5Se3", "space_group": "P4/n", "share_of_atoms": 0.444, "formation_energy_eV_per_atom": -0.415, "structure_is_from": "the Materials Project"}, {"formula": "Tl2CeSe3", "space_group": "C2/m", "share_of_atoms": 0.333, "formation_energy_eV_per_atom": -1.175, "structure_is_from": "Alexandria"}, {"formula": "TlCeSe2", "space_group": "R-3m", "share_of_atoms": 0.222, "formation_energy_eV_per_atom": -1.577, "structure_is_by_analogy": true}], "energy_above_that_mixture_meV_per_atom": -21}, "notes_on_the_results": {"notes": ["With a gap as narrow as this crystal's, r²SCAN+rVV10 can put the wrong valley lowest, as it does in Ge.", "Through its 5 Se, Tl1 shares edges with 5 Tl and 3 Ce, and corners with 7 Tl (Tl–Se–Tl 72 to 170°) and 2 Ce. Through its 4 Se, Tl2 shares edges with 3 Tl and 2 Ce, and corners with 9 Tl (Tl–Se–Tl 72 to 170°) and 1 Ce. Through its 6 Se, Ce shares edges with 10 Tl and 2 Ce, and corners with 6 Tl.", "The strongest bonds, judged by their lengths, form a three-dimensional network, which would be layers without the Tl–Se bonds of 3.41 Å or more.", "No moments survive from a start with parallel spins.", "The band gap is direct, at a point near k = (0.09, 0, −0.29). The conduction bands are as low at the zone-boundary point k = (1, 0, 0), to within 0.01 eV. Here k is in the reciprocal axes of the conventional cell.", "Spin–orbit coupling changes the gap by at most a third, and on average narrows the direct gaps by under a third of the least one, so the bands are taken not to be inverted by it.", "Its Ce comes out tetravalent, with no moment, which is doubtful in a compound without N, O, F or Cl: in our tests Ce was trivalent in all 30 such compounds that had a gap and a measured structure, though most of their formulas ask for that. So the real crystal, if it exists, may have moments on Ce, and then a narrower gap or none, whatever the method's usual error."]}, "run_times": {"relaxation_and_ground_state": ["The learned potential PET-MAD, first guess at the structure, which DFT may not use (9 atoms): 15 s on 4 vCPUs (AMD EPYC).", "Our DFT code, r²SCAN+rVV10 single point, 2 runs (9 atoms): 8 s (48 k-points) and 14 s (36 k-points, spin-polarised) on 4 vCPUs (Intel Xeon).", "Our DFT code, r²SCAN+rVV10 single point (9 atoms, 160 k-points): 8 s on 16 vCPUs (AMD EPYC).", "Our DFT code, r²SCAN+rVV10 relaxation, 2 runs (9 atoms): 9 s (144 k-points, 2 steps) and 12 s (81 k-points, 7 steps) on 16 vCPUs (AMD EPYC).", "Our DFT code, r²SCAN+rVV10 single point with band energies, 2 runs (9 atoms, 108 k-points): 10 s (bands at 59 k-points) and 13 s (bands at 142 k-points) on 16 vCPUs (AMD EPYC).", "Our DFT code, r²SCAN+rVV10+SOC single point with band energies, 2 runs (9 atoms, 48 k-points): 10 s (bands at 13 k-points) and 14 s (with a search for the band edges over many further k-points) on 16 vCPUs (AMD EPYC).", "Together these used 23 vCPU-minutes."]}}